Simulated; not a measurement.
{"formula": "KLiSO4", "space_group": "P31c", "property": "electronic permittivity and Born charges", "method": {"name": "HSE06 perturbation theory, with the ions held, on the structure from r²SCAN", "program": "dft", "known_error": "In our tests of HSE06 on 19 crystals without moments, the electronic permittivity was typically 2% from the measured one, and at worst 35% too low."}, "notes": ["The indices and the reflectance, at normal incidence, hold well below the gap and above the vibrations, and the polarisability is by Clausius and Mossotti's relation. A single permittivity is a mean over directions, and the single index and the reflectance follow from the mean electronic permittivity. The principal indices are listed lowest first, and the birefringence is their spread.", "Tensors have x along a and y in the plane of a and b, and a Born tensor is that of the atom at its site's listed position, with a row for each direction of the field. An element's sites are numbered in the structure's order.", "The structure's stability wasn't tested in HSE06.", "The remaining notes are on the crystal's structure and ground state.", "The gap in r²SCAN is typically 20 to 30% too narrow, by our tests."], "values": {"electronic_permittivity": 2.15, "refractive_index": 1.47, "principal_refractive_indices": [1.466, 1.466, 1.467], "birefringence": 0.001, "reflectance_below_the_gap": 0.036, "electronic_polarisability_Å3_per_formula_unit": 6.51, "electronic_permittivity_tensor": [[2.15, 0, 0], [0, 2.15, 0], [0, 0, 2.15]], "born_charges_e": [{"site": "K", "mean": 1.19, "tensor": [[1.16, -0.01, 0], [0.01, 1.16, 0], [0, 0, 1.25]]}, {"site": "Li", "mean": 1.11, "tensor": [[1.11, 0.12, 0], [-0.12, 1.11, 0], [0, 0, 1.13]]}, {"site": "S", "mean": 3.39, "tensor": [[3.41, -0.01, 0], [0.01, 3.41, 0], [0, 0, 3.35]]}, {"site": "O1", "mean": -1.45, "tensor": [[-1.0, -0.02, 0], [0.02, -1.0, 0], [0, 0, -2.36]]}, {"site": "O2", "mean": -1.42, "tensor": [[-1.37, -0.46, -0.23], [-0.5, -1.75, -0.33], [-0.27, -0.33, -1.13]]}]}, "measured": ["Measured on LiKSO4 (hexagonal, P63): refractive index 1.4703 (at 656.3 nm, in the basal plane).", "Measured on LiKSO4 (hexagonal, P63): refractive index 1.4717 (at 589 nm, along c).", "Measured on LiKSO4 (P63): refractive index 1.4717 (at 589 nm, along c, 298 K).", "Measured on KLiSO4 (II, P63): size of the birefringence 0.0006 (at 546.1 nm)."], "structure": {"cell": {"a": 5.11, "c": 8.706}, "sites": [["K", "2a", 0, 0, 0], ["Li", "2b", "1/3", "2/3", 0.1872], ["S", "2b", "1/3", "2/3", 0.7984], ["O", "2b", "1/3", "2/3", 0.9685], ["O", "6c", 0.0575, 0.3945, 0.7432]], "relaxed_in": "r²SCAN", "starting_structure": "a calculated one from the Materials Project"}, "ground_state": {"method": "r²SCAN", "program": "dft", "energy_above_hull_meV_per_atom": 0, "magnetic_order": "none"}, "run_times": {"this_property": ["HSE06 single point (14 atoms, 18 k-points): 27 s on 16 vCPUs (Intel Xeon).", "HSE06 DFPT permittivity and Born charges with their ground state (14 atoms, 18 k-points, further k-points of its own for the field's response): 22 s on 16 vCPUs (AMD EPYC).", "Together these used 13 vCPU-minutes."]}}